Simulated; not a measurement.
{"material": "A free film of antipolar orthorhombic (Pbca) Hf0.5Zr0.5O2 with (100) faces, 6 layers of cations thick, at its crystal's own lattice, bare", "series": ["A free film of Hf0.5Zr0.5O2, about 1.5 nm thick, at its crystal's own lattice, bare. What changes is the phase and its face.", "A free film of Hf0.5Zr0.5O2 with faces that come from the fluorite cube's {100}, 6 layers of cations thick, at its crystal's own lattice, bare. What changes is the phase and its face.", "A free film of a compound in the phase antipolar orthorhombic (Pbca) with (100) faces, 6 layers of cations thick, at its crystal's own lattice, bare. What changes is the compound.", "A free film of antipolar orthorhombic (Pbca) Hf0.5Zr0.5O2 with (100) faces, at its crystal's own lattice, bare. What changes is the thickness.", "A free film of antipolar orthorhombic (Pbca) Hf0.5Zr0.5O2 with (100) faces, 6 layers of cations thick, bare. What changes is the strain.", "A free film of antipolar orthorhombic (Pbca) Hf0.5Zr0.5O2 with (100) faces, 6 layers of cations thick, at its crystal's own lattice, with both faces ended alike. What changes is the ending.", "A free film of antipolar orthorhombic (Pbca) Hf0.5Zr0.5O2 with (100) faces, 6 layers of cations thick, at its crystal's own lattice, bare. What changes is the cell, in which a larger one allows more reconstructions."], "method": "Plane-wave PAW DFT in VASP 6.6.1, with static nuclei and a 600 eV cutoff, on a neutral periodic film of Zr6Hf6O24 with 14 Å of vacuum and a dipole correction. It was cut from the crystal's r²SCAN+rVV10 structure (indexed on a cell of 10.023, 5.238 and 5.063 Å at 90.0°, 90.0° and 90.0°), with a face of 5.063 × 5.238 Å at 90.0°. Hf and Zr fill alternate planes, which cross the film. Energies are on a 2×2 k-mesh that is shifted off Γ. Levels are on a 2×2 one with Γ, which can miss a band's edge, and so are HSE06's energies, as differences from r²SCAN+rVV10's. One-shot HSE06 is HSE06's energy and levels on r²SCAN+rVV10's orbitals, without self-consistency. There is no vibrational energy, substrate or electrode. The learned potential PET-MAD, with an electrostatic term of ours, relaxed 162 arrangements of a face on 1 cut between the layers of cations, with the inside held, and then 28 whole films. It also relaxed 38 starts made from the forms that like films take at another thickness or strain, in a smaller cell or in a like compound, or from its own with Hf and Zr exchanged. With steps from PET-MAD, r²SCAN+rVV10 relaxed 4 structures, and this is the lowest that keeps the phase. The others ended +0.13, -1.07 and -1.18 eV from it. No larger cell was searched, and no other phase unless this film or a like one fell into it. Every atom was free, with no symmetry. The other functionals' values are single points on that structure and on its crystal's. By our own marks, a film keeps its phase if at most a twentieth of its middle layers' bonds break, as few are new, and as vectors they lie within 0.35 Å of the crystal's on average. A bond that moves by over 1.2 Å counts as broken.", "known_errors": ["r²SCAN+rVV10's bare surface energies, as means over Wulff shapes, against 17 measured on oxides, nearly all by calorimetry on powders: 28% off on average (our mark is 25%), and 7 are too large in size; the changes between them are 79% off (mark 50%), and 37 of 49 go the right way. This missed our marks. The measurements disagree too: monoclinic ZrO2 has 3.45 J/m² by its heat of solution (Radha et al., 2009), and 1.93 by that of adsorbing water (Drazin and Castro, 2015).", "r²SCAN+rVV10's shifts of the outer atoms, against 18 from diffraction on TiO2, Al2O3, MgO and ZnO: 64% off on average (our mark is 40%), and 12 are too large in size; 16 of 18 have the right sign. This missed our marks.", "The crystals' ionisation energies in HSE06, one-shot or self-consistent, against 9 from photoemission on oxides and GaN: 7% off on average (our mark is 10%), and 3 are too large in size; the changes between them are 71% off (mark 50%), and 24 of 27 go the right way. This missed our marks.", "A search with twice the effort, from another seed, found a lower form, by over 0.02 J/m², in 0 of 40 bare films that keep their phase. The largest gain was 0.00 J/m², or 0% of their mean surface energy.", "The records give the forms so found, but a film with no such start may have missed as much.", "In PBEsol, Quantum ESPRESSO's energies for each area differ from VASP's by 1.1% on average, in 82 of our bare films.", "On average over the 306 of our bare Hf0.5Zr0.5O2 films that had both, one-shot HSE06 differs from self-consistent HSE06 by 0.2% in the energy for each area, +0.05 eV (+0.6%) in the ionisation energy and +0.13 eV (+2.4%) in the gap."], "doubts": ["Some of these results are doubtful; see the notes after them."], "thickness_at_the_crystal's_density_nm": 1.5, "r²SCAN+rVV10_phase": "Of the 40 bonds that its middle has as cut, it has broken 0, and it has made 0 new. As vectors they lie 0.03 Å from the crystal's. The coordination there is 6.9. So it keeps its phase. It is only metastable, as another film that was found lies 1.18 eV a cell (98 meV per cation) lower in r²SCAN+rVV10, at the same lattice. Of the 40 bonds that that one's middle has as cut, it has broken 15, and it has made 4 new. As vectors they lie 0.97 Å from the crystal's. The coordination there is 6.5. So it has left its phase, as it was cut. Of the compound's crystals that we calculated, each turned and strained to fit, the nearest to its middle is monoclinic (P2₁/c), with the atoms a root-mean-square 0.19 Å off, and the next is non-polar orthorhombic (Pbcn), at 0.32 Å. That is no close fit.", "energies": {"about": "The film's energy over that of its crystal, for the area of its two faces, so it's their mean.", "surface_energy_J_per_m2": {"r²SCAN+rVV10": 2.234, "r²SCAN": 1.985, "PBEsol": 1.83, "LDA": 2.051, "one-shot HSE06": 1.848, "HSE06": 1.843, "spread_as_percent_of_the_main_value": 18}, "the_compound's_usual_phase": "monoclinic (P2₁/c)", "the_film's_energy_over_that_phase's_crystal_meV_per_cation": {"r²SCAN+rVV10": 638.0, "r²SCAN": 588.6, "PBEsol": 545.7, "LDA": 592.8, "one-shot HSE06": 564.7, "HSE06": 563.9}, "its_own_crystal's_part_of_that_meV_per_cation": {"r²SCAN+rVV10": 21.6, "r²SCAN": 40.9, "PBEsol": 40.9, "LDA": 26.8, "one-shot HSE06": 54.8, "HSE06": 55.4}}, "r²SCAN+rVV10_stress": {"about": "The film's stress beyond its crystal's, as the mean of its two faces. It's positive where a face would shrink, and x is along the cell's first axis.", "surface_stress_N_per_m": {"xx": -2.37, "yy": 0.72, "xy": 0.0}}, "levels_eV": {"the_top's_vacuum_over_the_bottom's": {"r²SCAN+rVV10": 0.0, "r²SCAN": 0.0, "PBEsol": 0.0, "LDA": 0.0, "HSE06": 0.0}, "about_the_edges": "Against the vacuum beside each face. The film's own edges are its last filled and first empty levels, wherever in the film they lie. The crystal's edges are those of the bulk, placed by the mean potential at the middle layers' cations, so they leave out surface states and confinement.", "the_film's_own_edges": {"r²SCAN+rVV10": {"top": {"ionisation_energy": 7.4, "electron_affinity": 3.26}, "bottom": {"ionisation_energy": 7.4, "electron_affinity": 3.26}, "gap": 4.14}, "one-shot HSE06": {"top": {"ionisation_energy": 8.15, "electron_affinity": 2.79}, "bottom": {"ionisation_energy": 8.15, "electron_affinity": 2.79}, "gap": 5.35}, "HSE06": {"top": {"ionisation_energy": 8.12, "electron_affinity": 2.88}, "bottom": {"ionisation_energy": 8.12, "electron_affinity": 2.88}, "gap": 5.24}}, "the_crystal's_edges": {"r²SCAN+rVV10": {"top": {"ionisation_energy": 7.84, "electron_affinity": 3.36}, "bottom": {"ionisation_energy": 7.84, "electron_affinity": 3.36}, "gap": 4.48}, "one-shot HSE06": {"top": {"ionisation_energy": 8.6, "electron_affinity": 2.89}, "bottom": {"ionisation_energy": 8.6, "electron_affinity": 2.89}, "gap": 5.71}, "HSE06": {"top": {"ionisation_energy": 8.59, "electron_affinity": 2.98}, "bottom": {"ionisation_energy": 8.6, "electron_affinity": 2.98}, "gap": 5.62}}}, "r²SCAN+rVV10_structure": {"about": "Coordinations are Hoppe's effective ones, with their weighted bond lengths. An anion's charge is Bader's, with its hydrogens'. A face's anions are those down to 1.2 Å under its outer layer of cations.", "space_group_within_0.05_A": "P2_1", "its_cut_leaves_two_like_faces": true, "the_crystal": {"coordination": 6.9, "bond_A": 2.141, "bader_charge_e": 2.67, "anions": ["8 O on 3 cations at 2.11 Å, -1.33 e", "8 O on 4 cations at 2.18 Å, -1.34 e"]}, "layers_of_cations_from_the_top": {"coordination": [5.4, 6.8, 6.9, 6.9, 6.8, 5.4], "bond_A": [2.08, 2.137, 2.144, 2.144, 2.137, 2.08], "bader_charge_e": [2.58, 2.66, 2.67, 2.67, 2.66, 2.58]}, "spacings_between_them_A": [2.262, 2.704, 2.308, 2.704, 2.262], "their_changes_from_the_crystal's_percent": [-2.2, 0.2, -0.2, 0.2, -2.2], "each_face's_anions_and_any_foreign_ones_inside": {"top": ["2 O on 2 cations at 1.98 Å, -1.23 e", "2 O on 4 cations at 2.22 Å, -1.37 e"], "bottom": ["2 O on 2 cations at 1.98 Å, -1.23 e", "2 O on 4 cations at 2.22 Å, -1.37 e"]}, "cell_A": [[5.063, 0.0, 0.0], [0.0, 5.238, 0.0], [0.0, 0.0, 28.2]], "fractional_positions": {"O": "0.0950 0.1605 0.7522; 0.5932 0.3531 0.7519; 0.0096 0.7296 0.6879; 0.5060 0.7697 0.6878; 0.4950 0.2461 0.6663; 0.9974 0.2523 0.6663; 0.8773 0.8775 0.6037; 0.3737 0.6281 0.6029; 0.3699 0.1255 0.5746; 0.8724 0.3803 0.5736; 0.0061 0.7602 0.5083; 0.5024 0.7369 0.5083; 0.0025 0.2368 0.4917; 0.4988 0.2602 0.4917; 0.6326 0.8801 0.4264; 0.1352 0.6253 0.4254; 0.1315 0.1278 0.3971; 0.6279 0.3773 0.3964; 0.5080 0.7520 0.3337; 0.0103 0.7459 0.3337; 0.9995 0.2694 0.3122; 0.4959 0.2294 0.3121; 0.9122 0.8529 0.2481; 0.4106 0.6603 0.2478", "Zr": "0.7658 0.0682 0.7187; 0.7514 0.5439 0.6366; 0.7480 0.0356 0.5410; 0.7570 0.5356 0.4590; 0.7538 0.0437 0.3634; 0.7396 0.5679 0.2813", "Hf": "0.2671 0.4382 0.7154; 0.2500 0.9562 0.6370; 0.2475 0.4615 0.5408; 0.2575 0.9615 0.4592; 0.2552 0.4561 0.3630; 0.2383 0.9380 0.2846"}}, "notes_on_the_results": {"doubts": ["Any faces with which it leaves its phase are passed over, so its faces needn't be those that it has at other thicknesses.", "No barrier towards the lower film was calculated, so this one may only rest on a shoulder on the way there."]}, "run_times": ["a crystal's r²SCAN+rVV10 relaxation in VASP, with steps from PET-MAD, 5 runs (12 to 24 atoms): 246 to 776 s each on 16 vCPUs (AMD EPYC, Intel Xeon).", "a search of the faces with the learned potential PET-MAD, 2 runs (36 atoms): 137 to 220 s each on 16 vCPUs (AMD EPYC).", "a film's r²SCAN+rVV10 relaxation in VASP, with steps from PET-MAD, 4 runs (36 atoms): 501 to 788 s each on 16 vCPUs (AMD EPYC, Intel Xeon).", "relaxations with the learned potential PET-MAD, 6 runs (36 atoms): 42 to 100 s each on 8 vCPUs (AMD EPYC, Intel Xeon).", "a film's single points in VASP, in r²SCAN+rVV10, r²SCAN, PBEsol and the LDA, with Bader's charges by critic2 (36 atoms): 619 s on 16 vCPUs (AMD EPYC).", "a film's one-shot HSE06 single point in VASP, after one in r²SCAN+rVV10 (36 atoms): 341 s on 16 vCPUs (Intel Xeon).", "a film's HSE06 single point in VASP, after one in r²SCAN+rVV10 (36 atoms): 1,711 s on 32 vCPUs (Intel Xeon).", "a crystal's single points in VASP, in r²SCAN+rVV10, r²SCAN, PBEsol and the LDA, with Bader's charges by critic2 (24 atoms): 262 s on 8 vCPUs (Intel Xeon).", "a crystal's one-shot HSE06 single point in VASP, after one in r²SCAN+rVV10, 2 runs (24 atoms): 183 to 281 s each on 16 vCPUs (AMD EPYC, Intel Xeon).", "a crystal's HSE06 single point in VASP, after one in r²SCAN+rVV10, 3 runs (12 to 24 atoms): 929 to 4,930 s each on 32 vCPUs (AMD EPYC).", "a crystal's single points in VASP, in r²SCAN+rVV10, r²SCAN, PBEsol and the LDA, with Bader's charges by critic2, 2 runs (12 to 24 atoms): 322 to 505 s each on 16 vCPUs (AMD EPYC).", "a crystal's one-shot HSE06 single point in VASP, after one in r²SCAN+rVV10 (12 atoms): 210 s on 8 vCPUs (AMD EPYC)."]}